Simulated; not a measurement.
{"formula": "IrAl5", "space_group": "I4/mcm", "property": "optical response and colour of a metal", "method": {"name": "r²SCAN", "program": "dft", "known_error": "In our tests on 21 metals, its reflectance near 633 nm missed the measured one by 4 percentage points in the median, but by 19 to 28 in copper, TiN and AuAl₂, and in an earlier test by 38 in VN."}, "notes": ["The spectrum is that of independent particles, without local fields or spin–orbit coupling. The free electrons' damping isn't calculated, but taken as 0.1 eV. The transitions between bands are smeared by 0.1 eV, and their lifetimes, which would smooth peaks and dips, are left out.", "A reflectance is a flat surface's at normal incidence, and the colour is that of its mirror reflection in daylight. They and ε are means over polarisations. The film is free-standing and has that mean ε, and the sunlight is AM1.5G. The sphere is far smaller than the wavelength, and a value for a range is a mean over photon energy.", "The lowest plasmon is taken as the first energy at which ε₁ rises through zero with an ε₂ under 2, or under 5 if that zero is sharp. The strongest peak of energy loss can lie far higher. Over 8 eV ε₁ often grazes zero, so the plasmon can be many eV wide, and another zero could have counted. Its energy hasn't been tested against measurement."], "structure": {"cell": {"a": 6.421, "c": 9.661}, "sites": [["Ir", "4a", 0, 0, 0.25], ["Al", "4c", 0, 0, 0], ["Al", "16l", 0.153, 0.653, 0.145]], "relaxed_in": "r²SCAN", "starting_structure": "a calculated one from the Alexandria database"}, "values": {"unscreened_plasma_energy_of_free_electrons_eV": 2.6, "least_unscreened_plasma_energy_over_polarisations_eV": 2.47, "polarisation_of_plasmon_and_onset": "none, as they are those of the mean ε", "lowest_plasmon_eV": 18.2, "interband_onset_eV": null, "reflectance_percent": {"450 nm": 51, "550 nm": 53, "633 nm": 52, "650 nm": 52}, "permittivity_at_633_nm": {"ε1": 13, "ε2": 25}, "interband_ε2": {"0.5 eV": 18, "0.75 eV": 26, "1 eV": 26, "1.25 eV": 28, "1.5 eV": 21, "2 eV": 25, "3 eV": 21, "5 eV": 11}, "colour_CIELAB": {"L*": 78, "a*": 0, "b*": 1, "C*": 1}, "sunlight_absorbed_by_an_opaque_piece_percent": 48, "daylight_through_a_10_nm_film_percent": 18, "width_of_hyperbolic_range_eV": 0.0, "absorption_of_a_small_sphere_in_water_um2_per_um3": {"400 to 700 nm": 9.1, "700 to 1350 nm": 3.7}, "mean_interband_ε2_from_800_to_2500_nm": 25}, "ground_state": {"method": "r²SCAN", "program": "dft", "energy_above_hull_meV_per_atom": 10, "magnetic_order": "none"}, "notes_on_the_results": {"notes": ["The free electrons' plasma energy is 2.60 eV (2.7 across c and 2.5 along c). The mean ε₁ first rises through zero at 0.38 eV, but with an ε₂ of 20 that is too damped to count as a plasmon. The lowest zero that is sharp, or has little loss, is the plasmon at 18.20 eV.", "Up to 8 eV, the mean ε₂ of the transitions between bands has local peaks of 29 at 1.2 eV, 25 at 2.0 eV and 24 at 3.4 eV. It is already over 1 at 0.3 eV, the lowest energy that is looked at, so no onset is given. A clear window, in which it stays under 1 just above the plasmon, is looked for only where the plasmon lies under 5 eV.", "At 633 nm, depending on the polarisation, it reflects 50% across c and 58% along c, a contrast of 8 points.", "The absorption of a small sphere of it in water has no strong, clear peak between 0.5 and 5 eV, but rises to 45 μm² per μm³ by 5 eV. The sphere's plasmon needs ε₁ near −3.5 and a small ε₂.", "From 2.50 eV to 3.62 eV, ε₁ is negative for one polarisation and positive for another, and that is the widest of several such stretches. But to count as hyperbolic it has to be larger in size than ε₂ in both, and no such range is 0.05 eV wide. Within that stretch it comes nearest at 3.40 eV, where ε is 4.5 + 24i across c and −4.2 + 22i along c."]}, "run_times": {"this_property": ["r²SCAN single point with independent-particle optics (12 atoms, 7×7×7 k-mesh, 70 empty bands): 3.6 min on 4 vCPUs (AMD EPYC)."]}}